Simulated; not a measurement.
{"formula": "Ni2VGa", "space_group": "Fm-3m", "property": "relaxed structure and ground state", "method": {"name": "optB88-vdW", "program": "VASP 6.6.1", "in_general": "The crystal is relaxed with density functional theory in VASP, a plane-wave PAW code, using optB88-vdW, a nonlocal van der Waals functional, with spin. DFT starts from a learned potential's guess (PET-MAD or PET-OMat) where that lies near the starting structure, and from the starting structure too where the guess goes far. A few collinear magnetic orders are tried wherever a moment survives, and the relaxation keeps the starting symmetry unless such an order lowers it. All this is at 0 K, for perfectly ordered crystals, without zero-point energy, spin–orbit coupling or a Hubbard U. VASP gives the energies, forces and stresses, and our own optimiser moves the atoms and the cell, with the stress corrected for the finite cutoff."}, "values": {"volume_Å3_per_atom": 12.16, "density_g_per_cm3": 8.13, "formation_energy_eV_per_atom": -0.268, "band_gap_eV": 0.0, "magnetic_order": "none"}, "structure": {"cell": {"a": 5.794}, "sites": [["Ni", "8c", 0.25, 0.25, 0.25], ["V", "4a", 0, 0, 0], ["Ga", "4b", 0.5, 0.5, 0.5]], "relaxed_in": "optB88-vdW", "starting_structure": "a measured one from the Crystallography Open Database", "before_relaxation": {"space_group": "Fm-3m", "cell": {"a": 5.806}, "sites": [["Ni", "8c", 0.25, 0.25, 0.25], ["V", "4a", 0, 0, 0], ["Ga", "4b", 0.5, 0.5, 0.5]]}}, "measured": ["Measured at an unlisted temperature: a = 5.806 Å (Dopovidi Akademii Nauk Ukrains'koi RSR, page 1329, 1962; COD 1522462). The relaxed volume is 0.6% smaller."], "notes_on_the_results": {"notes": ["Relaxed Ni₂VGa: space group Fm-3m, 4 atoms in the primitive cell, 12.16 Å³ per atom, 8.13 g/cm³", "Neighbours: Ni has 4 V at 2.51 Å, 4 Ga at 2.51 Å and 6 Ni at 2.90 Å. V has 8 Ni at 2.51 Å and 6 Ga at 2.90 Å. Ga has 8 Ni at 2.51 Å and 6 V at 2.90 Å.", "Formation energy: −0.268 eV per atom, from ferromagnetic fcc Ni (space group Fm-3m), bcc V (space group Im-3m) and α-Ga (space group Cmce).", "Magnetism: no moments. No lower state came from starting with parallel or opposed spins.", "Band gap (optB88-vdW): none, so it is a metal. The density of states at the Fermi level, averaged over about 0.1 eV, is 0.81 per eV per atom."]}, "run_times": {"this_calculation": ["VASP, optB88-vdW single point, 12 runs (light settings): from 25 s (4 atoms, 8×8×8 k-mesh, spin-polarised) to 4.7 min (8 atoms, 256 k-points, spin-polarised) on 16 vCPUs, summing to 19 min.", "The learned potential PET-OMat, finite-difference Hessian to precondition DFT's relaxation, 2 runs (4 atoms): 8 to 9 s each on 4 vCPUs (Intel Xeon).", "VASP, optB88-vdW relaxation, 2 runs (4 atoms, 3 steps): 71 s (7×7×7 k-mesh) and 1.8 min (13×13×13 k-mesh) on 16 vCPUs (AMD EPYC).", "VASP, optB88-vdW single point with band energies (4 atoms, 1,024 k-points, bands at 96 k-points): 47 s on 16 vCPUs (AMD EPYC).", "Together these used 6.1 vCPU-hours."]}}